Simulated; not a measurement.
{"formula": "La6MoO12", "space_group": "R-3", "property": "point defect", "of": {"defect": "Ce on La's site"}, "method": {"name": "r²SCAN supercell at one k-point, searched from several starting structures in PBEsol, relaxed in VASP, given its energies by single points in our DFT code, corrected for its size, and set against HSE06's band edges", "program": "VASP 6.6.1 for the supercells' structures, with our DFT code for their energies, our DFT code for the band edges and the permittivity, and pydefect 0.10.1 for the correction", "known_error": "Levels of a 4f shell weren't checked against measurement, but in r²SCAN Eu's lay 1.1 and 2.9 eV nearer the valence band, in two crystals, than an empirical model of spectra puts them; formation energies were 0.5 eV off for Schottky and Frenkel pairs, nearly all in halides, and a like calculation of neutral oxygen vacancies was 0.8 eV off. All those tests but the oxygen vacancies' had VASP's energies for the supercells, and not our DFT code's. The cells weren't relaxed again in our DFT code, which would usually change the energies only slightly."}, "notes": ["Those differ slightly, which adds to the error of any difference between the runs, and can by itself fail a check.", "Charges from +1 to −1 were calculated, in a supercell of 57 atoms whose images lie 9.9 Å apart. There, at one mean-value k-point, away from Γ, VASP relaxed eleven defect structures with PBEsol, and then, with r²SCAN, the best at each charge that the defect held. A relaxation stops, often at its first step in the second functional, once it is predicted to gain under 4 meV more in the first or 8 meV in the second, and that gain is counted. One that runs out of steps may have up to 50 meV left. The size correction (after Kumagai and Oba) uses a static permittivity of 22 to 36 by axis.", "Only the nearest neighbours are listed, so longer bonds may be left out. In such a compound of Mo, HSE06's gap may be too wide as well as too narrow, and the levels' depths err with it. The edges' error also passes into the formation energies of charged states, and of those with a shallow or localised carrier.", "The remaining notes are on the crystal's structure and ground state.", "The gap in r²SCAN is typically 20 to 30% too narrow, by our tests."], "caution": "Some of these results are doubtful; see the notes after them.", "structure": {"cell": {"a": 10.294, "c": 9.939}, "sites": [["La", "18f", 0.0482, 0.2566, 0.6486], ["Mo", "3a", 0, 0, 0], ["O", "18f", 0.0375, 0.2277, 0.4046], ["O", "18f", 0.0403, 0.1754, 0.8939]], "relaxed_in": "r²SCAN", "starting_structure": "a calculated one from the Alexandria database"}, "values": {"host_band_gap_eV": 3.72, "stable_charges": [1, 0], "further_charges_may_be_stable": true, "transition_levels": [{"charges": "+1/0", "above_valence_band_eV": null, "below_conduction_band_eV": null}], "formation_energy_with_fermi_level_at_valence_band_top_eV": {"+1": -2.63, "0": null}, "formation_energy_with_fermi_level_in_mid_gap_eV": -0.77, "growth_for_these_energies": {"favours_the_defect": "most", "chemical_potentials_from_elements_at_0_K_eV": {"Ce": -5.26, "La": -4.79}, "in_equilibrium_with": ["the phases into which the crystal would decompose, in its place", "solid La₂O₃ from the Materials Project", "solid La₂MoO₆ from the Materials Project", "solid CeO₂ from the Materials Project", "solid La₄Mo₂O₁₁ from the Materials Project"]}, "unpaired_electrons": {"+1": 0, "0": 1}}, "ground_state": {"method": "r²SCAN", "program": "our DFT code", "energy_above_hull_meV_per_atom": 8, "magnetic_order": "none"}, "notes_on_the_results": {"notes": ["Aligned by the mean electrostatic potential, HSE06's valence-band top lies 0.66 eV below r²SCAN's, and its conduction-band bottom 0.29 eV above r²SCAN's, whose gap is 2.78 eV with the supercell's settings. Unless it is said below, a deep level stays put while those edges move, so its depth changes by that edge's shift.", "The formation energies and levels are from single points in our DFT code with r²SCAN, at the same k-point, on the structures that VASP relaxed: the perfect cell's and the defect's at charges of +1, 0 and −1, and also as the trapped electron distorts it. The elements' energies are our DFT code's too, as the chemical potentials are. The structures, the spins, the orbitals that decide which states count and the relaxation that follows a capture are VASP's. So are r²SCAN's own gap and band edges above.", "It isn't known whether the defect can turn negative.", "At a charge of +1, it has 7 O at 2.15 to 2.74 Å, where La had 7 O at 2.33 to 2.76 Å. At a charge of 0 the defect has the localised electron. 99% of its orbital is on one Ce. The Ce's 7 bonds to O, of 2.15 to 2.74 Å, lengthen by between 0.05 and 0.15 Å.", "These energies put the crystal 8 meV per atom above its competing phases of other formulas, which is within the functional's error, so it is taken as level with them, which narrows the chemical potentials' range or fixes them.", "The following capture's numbers are only for information, and aren't settled, since the energy of one of its two charges isn't. At a charge of 0 the defect can capture a hole from the valence-band top, which frees 2.30 eV. The atoms then move, by 1.5 amu^½ Å in mass-weighted distance, and give 0.78 eV to phonons, so the emission peaks at 1.52 eV. Of that relaxation, 0.37 eV is the correction for the cell's size, mostly for the ions' polarisation beyond it. The motion and its forces are only those within the cell. By the forces that set off that motion, the phonons' mean energy is 63 meV, and so the Huang–Rhys factor is 12. That makes the band 0.52 eV wide at half its height in the cold, and 0.57 eV at 300 K. The two states' parabolas cross 0.75 eV up, which is the classical barrier to capture without light. Any error in HSE06's gap passes into these energies.", "Where Ce has a partly filled d or f shell, its levels are less sure, since r²SCAN misplaces such a shell. Spin–orbit coupling is left out, though it is strong in the f shell of Ce. At a charge of −1 the extra electrons spread widely from each of the search's usual starting structures that settled in PBEsol, whose conduction band lies too low. A DX centre isn't ruled out.", "These further numbers aren't settled. A state at a charge of −1 isn't counted, since this method can't put a further, loosely held electron on the same footing as the trapped first one. If it is counted, then by r²SCAN's own states, at +1, 0 and −1, without the trapped one, (0/−1) lies 0.20 eV below the conduction-band bottom. A carrier in a wide orbital is counted from its band edge there, and moves with it from r²SCAN to HSE06. The energy of so spread an electron depends on the cell. At its one k-point, the perfect crystal's lowest empty level lies 0.00 eV above the conduction-band bottom.", "At a charge of 0 the electron settles deeply on Ce, whose empty levels r²SCAN may put far too low, so that charge's energy and levels aren't settled.", "These numbers aren't settled, and are only for information. With the Fermi level at the valence-band top, the formation energy came out at −0.33 eV at a charge of 0. A localised carrier's energy is from an orbital of the distorted cell without it, and moves with its band edge from r²SCAN to HSE06. Counted from the valence-band top, the runs put the level (+1/0) at 2.30 eV.", "O₂ is taken as no richer than at 1000 K and 1 bar, and all else is at 0 K. With the Fermi level less than 2.63 eV above the valence-band top its energy is below zero, so it would form until it had pushed the Fermi level back."]}, "run_times": {"this_property": ["Our DFT code, r²SCAN single point (19 atoms, 54 k-points): 9 s on 4 vCPUs (Intel Xeon 6975P-C).", "Our DFT code, HSE06 single point with band energies (19 atoms, 54 k-points, bands at 2 k-points): 2.5 min on 16 vCPUs (AMD EPYC).", "Our DFT code, r²SCAN single point with band energies (19 atoms, 81 k-points, bands at 4 k-points): 19 s on 4 vCPUs (Intel Xeon Platinum 8488C).", "Our DFT code, r²SCAN DFPT Γ-point phonons, permittivity and Born charges with their ground state (19 atoms, 54 k-points, further k-points of its own for the field's response): 2.0 min on 4 vCPUs (Intel Xeon 6975P-C).", "pydefect, finite-size charge corrections, 19 runs: 2 to 3 s each on 4 vCPUs, summing to 49 s.", "Our DFT code, r²SCAN single point, 5 runs (57 atoms, 1 k-point): from 38 s to 4.5 min (spin-polarised) on 4 vCPUs (Intel Xeon), summing to 12 min.", "Our DFT code, r²SCAN single point with band energies (19 atoms, 81 k-points, bands at 13 k-points): 27 s on 4 vCPUs (Intel Xeon).", "Its runs, timed or not, include those on the perfect crystal, and any on an element, but not those behind its hull of competing phases."]}}